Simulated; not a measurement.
{"formula": "Sc3Fe2Zn", "space_group": "P4/mmm", "property": "Bader charges", "method": {"name": "r²SCAN, with Bader's analysis of the density", "program": "our DFT code", "known_error": "In our tests on over 100 crystals, our DFT code's and VASP's mean charges of an element differed by 0.01 e in the median, and by about 0.3 e at most, in perchlorates, where our DFT code's match a calculation with all the electrons."}, "notes": ["Sites are numbered by element in the order of the structure's list, and are given only where an element's atoms differ by 0.05 e or more.", "A Bader charge is not an oxidation state: in a salt it's usually smaller, and in an alloy it also counts how the atoms share the space.", "Our own script averages the atoms' charges, and gives any maximum of the density on a bond between two like atoms of a non-metal or metalloid to those atoms.", "Electrons between the atoms, as in an electride, count as an atom's unless the density has a maximum there.", "The remaining notes are on the crystal's structure and ground state.", "r²SCAN puts the magnetic metals Cr, Fe and Co too low in energy beside many of their compounds, so one that has been made can seem unstable, most of all where that element is among its competing phases.", "r²SCAN can give a metal moments that are too large, or that the real one lacks, and can choose the wrong order."], "caution": "The crystal's structure or ground state is in some doubt; see the notes after the results.", "values": {"mean_charges_e": {"Sc": 1.38, "Fe": -1.39, "Zn": -1.38}, "charges_of_unlike_sites_e": {"Sc1": 1.34, "Sc2": 1.41}, "mean_basin_volumes_Å3": {"Sc": 11.9, "Fe": 22.3, "Zn": 24.9}}, "structure": {"cell": {"a": 3.348, "c": 9.393}, "sites": [["Sc", "1a", 0, 0, 0], ["Sc", "2g", 0, 0, 0.3201], ["Fe", "2h", 0.5, 0.5, 0.1417], ["Zn", "1d", 0.5, 0.5, 0.5]], "relaxed_in": "r²SCAN", "starting_structure": "a calculated one from the Alexandria database"}, "ground_state": {"method": "r²SCAN", "program": "our DFT code", "energy_above_hull_meV_per_atom": 130, "magnetic_order": "ferromagnetic", "kind_of_order_is_decided_in_this_method": false}, "notes_on_the_results": {"notes": ["The remaining notes are on the crystal's structure and ground state.", "The magnetic order is undecided, since the lowest states are too close to rank with confidence."]}, "run_times": {"this_property": ["Our DFT code, r²SCAN single point with Bader charges (6 atoms, 968 k-points, spin-polarised): 79 s on 4 vCPUs (Intel Xeon)."]}}